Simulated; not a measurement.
{"series": "On the (111) face of a fluorite difluoride, a metal atom takes 1 CH₃COO in exchange for the surface's halide", "what_changes": "the compound", "about": "These values are gathered from the members' own records, and the series may have further members that aren't given here. A pair of members is compared in the methods that have both. The methods disagree on it if two put it in opposite orders, each by more than any stated margin, and it's otherwise too close to tell if one is within that margin. Signs are counted likewise. A percentage is null where the mean size is within the margin. Agreement between methods doesn't show that they're right.", "quantities": [{"quantity": "the energy to take up the last ligand from its acid, in eV", "methods_and_checks": ["A model of a step in thermal atomic layer etching. Materials and reagents are varied systematically, so this pair needn't be a known or workable etch. Each value is the energy of its equation's right side less the left, so a large positive one is a very unfavourable step. What isn't in square brackets is a gas. Each gas is the one written molecule, though some would condense or form dimers, as those of Al and Ga do strongly. Plane-wave PAW DFT, with no zero-point terms. Learned potentials proposed the structures, r²SCAN+rVV10 converged them, and any other method is a single point on those. RPBE has no dispersion term, so can put a state that dispersion binds, as it does a large adsorbed molecule, far too high. This sort missed our check against the temperatures at which chlorosilanes and TiCl₄ begin to etch fluoride powders, which tests only an order. Over 17 cases, the energy of an atom's whole removal from one flat face in r²SCAN+rVV10 put 28 of 38 like pairs (74%) in the measured order, where the mark was 75% and chance gives 50%. Those cases rest on seven slabs, and no other ligand or sort of surface was tested. With two or more ligands on the atom, one search alone can miss a far lower form. "], "members": [{"member": "CaF₂", "note": "[surface] + CH₃COOH → [Ca with 1 CH₃COO] + HF.", "r²SCAN+rVV10": 0.14, "HSE06-D3(BJ)": 0.04, "rev-vdW-DF2": 0.18, "RPBE": 0.48, "ωB97M-V": 0.12}, {"member": "CdF₂", "note": "[surface] + CH₃COOH → [Cd with 1 CH₃COO] + HF.", "r²SCAN+rVV10": -0.3, "HSE06-D3(BJ)": -0.35, "rev-vdW-DF2": -0.23, "RPBE": 0.21, "ωB97M-V": -0.29}, {"member": "SrF₂", "note": "[surface] + CH₃COOH → [Sr with 1 CH₃COO] + HF.", "r²SCAN+rVV10": 0.21, "HSE06-D3(BJ)": 0.09, "rev-vdW-DF2": 0.23, "RPBE": 0.5, "ωB97M-V": 0.18}], "agreement": {"margin": 0.03, "all methods but RPBE": {"on_each_member's_sign": {"agree": 3, "disagree": 0}, "on_each_pair's_order": {"agree": 3, "disagree": 0}}, "all methods": {"on_each_member's_sign": {"agree": 2, "disagree": 1}, "on_each_pair's_order": {"agree": 2, "disagree": 0, "too_close_to_tell": 1}}, "HSE06-D3(BJ) against r²SCAN+rVV10": {"on_each_member's_sign": {"agree": 3, "disagree": 0}, "on_each_pair's_order": {"agree": 3, "disagree": 0}, "mean_difference": -0.09, "mean_absolute_difference_as_percent_of_the_mean_size": 41.5, "mean_absolute_difference_in_changes_between_members_as_percent_of_their_mean_size": 13.7}, "rev-vdW-DF2 against r²SCAN+rVV10": {"on_each_member's_sign": {"agree": 3, "disagree": 0}, "on_each_pair's_order": {"agree": 3, "disagree": 0}, "mean_difference": 0.0433, "mean_absolute_difference_as_percent_of_the_mean_size": 20.0, "mean_absolute_difference_in_changes_between_members_as_percent_of_their_mean_size": 9.8}, "ωB97M-V against r²SCAN+rVV10": {"on_each_member's_sign": {"agree": 3, "disagree": 0}, "on_each_pair's_order": {"agree": 3, "disagree": 0}, "mean_difference": -0.0133, "mean_absolute_difference_as_percent_of_the_mean_size": 9.2, "mean_absolute_difference_in_changes_between_members_as_percent_of_their_mean_size": 7.8}, "RPBE against r²SCAN+rVV10": {"on_each_member's_sign": {"agree": 2, "disagree": 1}, "on_each_pair's_order": {"agree": 2, "disagree": 0, "too_close_to_tell": 1}, "mean_difference": 0.38, "mean_absolute_difference_as_percent_of_the_mean_size": 175.4, "mean_absolute_difference_in_changes_between_members_as_percent_of_their_mean_size": 43.1}}}, {"quantity": "the energy for the atom to leave with its ligands, in eV", "methods_and_checks": ["A model of a step in thermal atomic layer etching. Materials and reagents are varied systematically, so this pair needn't be a known or workable etch. Each value is the energy of its equation's right side less the left, so a large positive one is a very unfavourable step. What isn't in square brackets is a gas. Each gas is the one written molecule, though some would condense or form dimers, as those of Al and Ga do strongly. Plane-wave PAW DFT, with no zero-point terms. Learned potentials proposed the structures, r²SCAN+rVV10 converged them, and any other method is a single point on those. RPBE has no dispersion term, so can put a state that dispersion binds, as it does a large adsorbed molecule, far too high. This sort missed our check against the temperatures at which chlorosilanes and TiCl₄ begin to etch fluoride powders, which tests only an order. Over 17 cases, the energy of an atom's whole removal from one flat face in r²SCAN+rVV10 put 28 of 38 like pairs (74%) in the measured order, where the mark was 75% and chance gives 50%. Those cases rest on seven slabs, and no other ligand or sort of surface was tested. With two or more ligands on the atom, one search alone can miss a far lower form. "], "members": [{"member": "CaF₂", "note": "[Ca with 1 CH₃COO] → [vacancy] + CaF(CH₃COO).", "r²SCAN+rVV10": 5.99, "HSE06-D3(BJ)": 5.97, "rev-vdW-DF2": 5.39, "RPBE": 3.99, "ωB97M-V": 6.09}, {"member": "CdF₂", "note": "[Cd with 1 CH₃COO] → [vacancy] + CdF(CH₃COO).", "r²SCAN+rVV10": 4.73, "HSE06-D3(BJ)": 4.24, "rev-vdW-DF2": 3.73, "RPBE": 2.02, "ωB97M-V": 4.66}, {"member": "SrF₂", "note": "[Sr with 1 CH₃COO] → [vacancy] + SrF(CH₃COO).", "r²SCAN+rVV10": 6.2, "HSE06-D3(BJ)": 6.16, "rev-vdW-DF2": 5.66, "RPBE": 4.31, "ωB97M-V": 6.29}], "agreement": {"margin": 0.03, "all methods but RPBE": {"on_each_member's_sign": {"agree": 3, "disagree": 0}, "on_each_pair's_order": {"agree": 3, "disagree": 0}}, "all methods": {"on_each_member's_sign": {"agree": 3, "disagree": 0}, "on_each_pair's_order": {"agree": 3, "disagree": 0}}, "HSE06-D3(BJ) against r²SCAN+rVV10": {"on_each_member's_sign": {"agree": 3, "disagree": 0}, "on_each_pair's_order": {"agree": 3, "disagree": 0}, "mean_difference": -0.183, "mean_absolute_difference_as_percent_of_the_mean_size": 3.3, "mean_absolute_difference_in_changes_between_members_as_percent_of_their_mean_size": 32.0}, "rev-vdW-DF2 against r²SCAN+rVV10": {"on_each_member's_sign": {"agree": 3, "disagree": 0}, "on_each_pair's_order": {"agree": 3, "disagree": 0}, "mean_difference": -0.713, "mean_absolute_difference_as_percent_of_the_mean_size": 12.6, "mean_absolute_difference_in_changes_between_members_as_percent_of_their_mean_size": 31.3}, "ωB97M-V against r²SCAN+rVV10": {"on_each_member's_sign": {"agree": 3, "disagree": 0}, "on_each_pair's_order": {"agree": 3, "disagree": 0}, "mean_difference": 0.04, "mean_absolute_difference_as_percent_of_the_mean_size": 1.5, "mean_absolute_difference_in_changes_between_members_as_percent_of_their_mean_size": 11.6}, "RPBE against r²SCAN+rVV10": {"on_each_member's_sign": {"agree": 3, "disagree": 0}, "on_each_pair's_order": {"agree": 3, "disagree": 0}, "mean_difference": -2.2, "mean_absolute_difference_as_percent_of_the_mean_size": 39.0, "mean_absolute_difference_in_changes_between_members_as_percent_of_their_mean_size": 55.8}}}, {"quantity": "the energy of the whole removal from this site, in eV", "methods_and_checks": ["A model of a step in thermal atomic layer etching. Materials and reagents are varied systematically, so this pair needn't be a known or workable etch. Each value is the energy of its equation's right side less the left, so a large positive one is a very unfavourable step. What isn't in square brackets is a gas. Each gas is the one written molecule, though some would condense or form dimers, as those of Al and Ga do strongly. Plane-wave PAW DFT, with no zero-point terms. Learned potentials proposed the structures, r²SCAN+rVV10 converged them, and any other method is a single point on those. RPBE has no dispersion term, so can put a state that dispersion binds, as it does a large adsorbed molecule, far too high. This sort missed our check against the temperatures at which chlorosilanes and TiCl₄ begin to etch fluoride powders, which tests only an order. Over 17 cases, the energy of an atom's whole removal from one flat face in r²SCAN+rVV10 put 28 of 38 like pairs (74%) in the measured order, where the mark was 75% and chance gives 50%. Those cases rest on seven slabs, and no other ligand or sort of surface was tested. With two or more ligands on the atom, one search alone can miss a far lower form. "], "members": [{"member": "CaF₂", "note": "[surface] + CH₃COOH → [vacancy] + CaF(CH₃COO) + HF.", "r²SCAN+rVV10": 6.13, "HSE06-D3(BJ)": 6.01, "rev-vdW-DF2": 5.57, "RPBE": 4.47, "ωB97M-V": 6.21}, {"member": "CdF₂", "note": "[surface] + CH₃COOH → [vacancy] + CdF(CH₃COO) + HF.", "r²SCAN+rVV10": 4.43, "HSE06-D3(BJ)": 3.88, "rev-vdW-DF2": 3.51, "RPBE": 2.23, "ωB97M-V": 4.37}, {"member": "SrF₂", "note": "[surface] + CH₃COOH → [vacancy] + SrF(CH₃COO) + HF.", "r²SCAN+rVV10": 6.41, "HSE06-D3(BJ)": 6.25, "rev-vdW-DF2": 5.9, "RPBE": 4.81, "ωB97M-V": 6.47}], "agreement": {"margin": 0.03, "all methods but RPBE": {"on_each_member's_sign": {"agree": 3, "disagree": 0}, "on_each_pair's_order": {"agree": 3, "disagree": 0}}, "all methods": {"on_each_member's_sign": {"agree": 3, "disagree": 0}, "on_each_pair's_order": {"agree": 3, "disagree": 0}}, "HSE06-D3(BJ) against r²SCAN+rVV10": {"on_each_member's_sign": {"agree": 3, "disagree": 0}, "on_each_pair's_order": {"agree": 3, "disagree": 0}, "mean_difference": -0.277, "mean_absolute_difference_as_percent_of_the_mean_size": 4.9, "mean_absolute_difference_in_changes_between_members_as_percent_of_their_mean_size": 21.7}, "rev-vdW-DF2 against r²SCAN+rVV10": {"on_each_member's_sign": {"agree": 3, "disagree": 0}, "on_each_pair's_order": {"agree": 3, "disagree": 0}, "mean_difference": -0.663, "mean_absolute_difference_as_percent_of_the_mean_size": 11.7, "mean_absolute_difference_in_changes_between_members_as_percent_of_their_mean_size": 20.7}, "ωB97M-V against r²SCAN+rVV10": {"on_each_member's_sign": {"agree": 3, "disagree": 0}, "on_each_pair's_order": {"agree": 3, "disagree": 0}, "mean_difference": 0.0267, "mean_absolute_difference_as_percent_of_the_mean_size": 1.2, "mean_absolute_difference_in_changes_between_members_as_percent_of_their_mean_size": 7.1}, "RPBE against r²SCAN+rVV10": {"on_each_member's_sign": {"agree": 3, "disagree": 0}, "on_each_pair's_order": {"agree": 3, "disagree": 0}, "mean_difference": -1.82, "mean_absolute_difference_as_percent_of_the_mean_size": 32.2, "mean_absolute_difference_in_changes_between_members_as_percent_of_their_mean_size": 30.3}}}, {"quantity": "the energy of the whole removal from the bulk crystal, in eV", "methods_and_checks": ["A model of a step in thermal atomic layer etching. Materials and reagents are varied systematically, so this pair needn't be a known or workable etch. Each value is the energy of its equation's right side less the left, so a large positive one is a very unfavourable step. What isn't in square brackets is a gas. Each gas is the one written molecule, though some would condense or form dimers, as those of Al and Ga do strongly. Plane-wave PAW DFT, with no zero-point terms. Learned potentials proposed the structures, r²SCAN+rVV10 converged them, and any other method is a single point on those. RPBE has no dispersion term, so can put a state that dispersion binds, as it does a large adsorbed molecule, far too high. This sort missed our check against the temperatures at which chlorosilanes and TiCl₄ begin to etch fluoride powders, which tests only an order. Over 17 cases, the energy of an atom's whole removal from one flat face in r²SCAN+rVV10 put 28 of 38 like pairs (74%) in the measured order, where the mark was 75% and chance gives 50%. Those cases rest on seven slabs, and no other ligand or sort of surface was tested. With two or more ligands on the atom, one search alone can miss a far lower form. "], "members": [{"member": "CaF₂", "note": "[Ca's share of the crystal] + CH₃COOH → CaF(CH₃COO) + HF.", "r²SCAN+rVV10": 4.2, "HSE06-D3(BJ)": 4.12, "rev-vdW-DF2": 3.78, "RPBE": 2.92, "ωB97M-V": 4.15}, {"member": "CdF₂", "note": "[Cd's share of the crystal] + CH₃COOH → CdF(CH₃COO) + HF.", "r²SCAN+rVV10": 2.95, "HSE06-D3(BJ)": 2.61, "rev-vdW-DF2": 2.25, "RPBE": 1.33, "ωB97M-V": 2.85}, {"member": "SrF₂", "note": "[Sr's share of the crystal] + CH₃COOH → SrF(CH₃COO) + HF.", "r²SCAN+rVV10": 4.25, "HSE06-D3(BJ)": 4.18, "rev-vdW-DF2": 3.88, "RPBE": 3.05, "ωB97M-V": 4.23}], "agreement": {"margin": 0.03, "all methods but RPBE": {"on_each_member's_sign": {"agree": 3, "disagree": 0}, "on_each_pair's_order": {"agree": 3, "disagree": 0}}, "all methods": {"on_each_member's_sign": {"agree": 3, "disagree": 0}, "on_each_pair's_order": {"agree": 3, "disagree": 0}}, "HSE06-D3(BJ) against r²SCAN+rVV10": {"on_each_member's_sign": {"agree": 3, "disagree": 0}, "on_each_pair's_order": {"agree": 3, "disagree": 0}, "mean_difference": -0.163, "mean_absolute_difference_as_percent_of_the_mean_size": 4.3, "mean_absolute_difference_in_changes_between_members_as_percent_of_their_mean_size": 20.8}, "rev-vdW-DF2 against r²SCAN+rVV10": {"on_each_member's_sign": {"agree": 3, "disagree": 0}, "on_each_pair's_order": {"agree": 3, "disagree": 0}, "mean_difference": -0.497, "mean_absolute_difference_as_percent_of_the_mean_size": 13.1, "mean_absolute_difference_in_changes_between_members_as_percent_of_their_mean_size": 25.4}, "ωB97M-V against r²SCAN+rVV10": {"on_each_member's_sign": {"agree": 3, "disagree": 0}, "on_each_pair's_order": {"agree": 3, "disagree": 0}, "mean_difference": -0.0567, "mean_absolute_difference_as_percent_of_the_mean_size": 1.5, "mean_absolute_difference_in_changes_between_members_as_percent_of_their_mean_size": 6.2}, "RPBE against r²SCAN+rVV10": {"on_each_member's_sign": {"agree": 3, "disagree": 0}, "on_each_pair's_order": {"agree": 3, "disagree": 0}, "mean_difference": -1.37, "mean_absolute_difference_as_percent_of_the_mean_size": 36.0, "mean_absolute_difference_in_changes_between_members_as_percent_of_their_mean_size": 32.3}}}]}